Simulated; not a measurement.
{"formula": "PtTe2", "space_group": "P6_3mc", "property": "one free layer's structure and bands, and the energy to peel it off the crystal", "method": {"name": "r²SCAN+rVV10, with HSE06 for the gap that is marked so", "program": "dft", "known_error": "In our tests its exfoliation energies lay within the wide scatter of measurements for three crystals and 35% under the one measurement for a fourth, the gaps of 11 monolayers were on average a fifth narrower than tunnelling spectra give on a substrate (which itself narrows them), and the ionisation energies of three dichalcogenides were within 0.15 eV of the usual values on a substrate, so that with the narrow gaps their affinities came out 0.4 to 0.6 eV too large, while wide-gap BN's ionisation energy was 1.5 eV too small. Those tests were all without HSE06."}, "notes": ["Those differ slightly, which adds to the error of any difference between the runs, and can by itself fail a check.", "The layer's other figures leave out spin–orbit coupling.", "The shortest contact between the crystal's layers is Te–Te.", "The layer was relaxed with about 14 Å of vacuum between its images, keeping its symmetry, and wasn't tested for distortions or unstable vibrations. Its cell is converged to about 0.3% by its stress, with any steps made between relaxations in fixed cells.", "The space group and the ground state are the bulk crystal's, as are the sizes of the errors in the later notes, though their warnings about the method hold for the layer too."], "caution": "Some of these results are doubtful; see the notes after them.", "values": {"exfoliation_energy_meV_per_Å2": 24.4, "exfoliation_energy_meV_per_atom": 113, "layer_band_gap_eV": 0.79, "layer_gap_is_direct": false, "layer_least_direct_gap_eV": 1.33, "layer_valence_top_at": "Γ", "layer_conduction_bottom_at": "a point 0.7 of the way from Γ to K", "layer_band_gap_hse06_eV": 1.05, "layer_band_gap_with_spin_orbit_eV": 0.4, "layer_ionisation_energy_eV": 4.91, "layer_electron_affinity_eV": 4.12, "layer_magnetic_order": "none", "layer_thickness_between_outermost_nuclei_Å": 2.81, "layer_strain_when_freed_percent": -0.9, "layer_spacing_in_the_crystal_Å": 5.72, "shortest_contact_between_layers_Å": 3.74}, "structure": {"free_layer": {"layer_group_in_its_standard_setting": "p-3m1", "cell": {"a": 3.96, "b": 3.96, "gamma": 120.0}, "columns": ["element", "x", "y", "height_Å"], "atoms": [["Pt", 0.0, 0.0, 0.0], ["Te", 0.6667, 0.3333, -1.404], ["Te", 0.3333, 0.6667, 1.404]], "relaxed_in": "r²SCAN+rVV10"}, "bulk_crystal": {"cell": {"a": 3.996, "c": 11.446}, "sites": [["Pt", "2b", "1/3", "2/3", 0], ["Te", "2a", 0, 0, 0.1216], ["Te", "2b", "1/3", "2/3", 0.3792]], "relaxed_in": "r²SCAN+rVV10", "starting_structure": "a calculated one from the Open Quantum Materials Database"}}, "ground_state": {"method": "r²SCAN+rVV10", "program": "dft", "energy_above_hull_meV_per_atom": 13, "magnetic_order": "none"}, "notes_on_the_results": {"notes": ["Where the edges lie is less sure than the gap, since other valleys may come close.", "In HSE06, by the DFT code, at the same positions and without spin–orbit coupling, the layer's gap is 1.05 eV, indirect by 0.56 eV. The crystal's gap in HSE06 is zero.", "In the DFT code's r²SCAN+rVV10, the layer's gap is 0.40 eV with spin–orbit coupling and 0.79 eV without.", "The remaining notes are on the crystal's structure and ground state.", "The crystal lies 13 meV per atom above another structure of this formula, a measured one (COD 1537197) in space group P-3m1."]}, "run_times": {"this_property": ["r²SCAN+rVV10 single point, 4 runs: from 7 s (3 atoms, 64 k-points, cell with vacuum) to 22 s (6 atoms, 1,176 k-points) on 4 vCPUs (AMD EPYC), summing to 54 s.", "r²SCAN+rVV10 single point (6 atoms, 1,176 k-points): 42 s on 16 vCPUs (AMD EPYC).", "r²SCAN+rVV10 relaxation in a fixed cell, 3 runs (3 atoms, 196 k-points, cell with vacuum): from 10 s (2 steps) to 12 s (4 steps) on 4 vCPUs (AMD EPYC), summing to 32 s.", "r²SCAN+rVV10 single point with band energies, 6 runs (3 atoms, 64 k-points, cell with vacuum): from 6 s (bands at 11 k-points) to 19 s (bands at 52 k-points) on 4 vCPUs (AMD EPYC), summing to 68 s.", "HSE06 single point with band energies (3 atoms, 98 k-points, bands at 4 k-points, cell with vacuum): 22 s on 16 vCPUs (AMD EPYC).", "HSE06 single point, 2 runs: 26 s (6 atoms, 147 k-points) and 29 s (3 atoms, 98 k-points, cell with vacuum) on 16 vCPUs (AMD EPYC).", "HSE06 single point with band energies (6 atoms, 147 k-points, bands at 4 k-points): 50 s on 16 vCPUs (AMD EPYC).", "r²SCAN+rVV10+SOC single point with band energies (3 atoms, 98 k-points, bands at 12 k-points, cell with vacuum): 22 s on 4 vCPUs (AMD EPYC).", "r²SCAN+rVV10+SOC single point with band energies (3 atoms, 98 k-points, with a search for the band edges over many further k-points, cell with vacuum): 7 s on 16 vCPUs (AMD EPYC).", "Together these used 59 vCPU-minutes."]}}